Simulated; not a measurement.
{"formula": "K2Li2HfSe4", "space_group": "C2/m", "property": "spin–orbit splittings at the band edges", "method": {"name": "r²SCAN with spin–orbit coupling", "program": "dft", "known_error": "In our tests on 11 semiconductors with no atom heavier than tellurium, r²SCAN's split-off energies were typically 5% under the measured ones (in Carrier and Wei, arXiv:cond-mat/0403409), while its gaps are usually too narrow, and its spin splittings have had only one test against measurement (Sakano et al., arXiv:1205.3005)."}, "notes": ["The bands, and so the gap, were made self-consistent with spin–orbit coupling, with no atom moved.", "The crystal has an inversion, which with time reversal keeps every level twofold, so no band's spins are split.", "The remaining notes are on the crystal's structure and ground state.", "The gap in r²SCAN is typically 20 to 30% too narrow, by our tests."], "caution": "Some of these results are doubtful; see the notes after them.", "structure": {"cell": {"a": 14.968, "b": 4.03, "c": 7.707, "beta": 110.32}, "sites": [["K", "4i", 0.138, 0, 0.5616], ["Li", "4i", 0.3189, 0, 0.016], ["Hf", "2a", 0, 0, 0], ["Se", "4i", 0.1901, 0, 0.174], ["Se", "4i", 0.4863, 0, 0.2294]], "relaxed_in": "r²SCAN", "starting_structure": "a calculated one from the Alexandria database"}, "values": {"r²SCAN_gap_without_the_coupling_eV": 1.41, "r²SCAN_gap_with_the_coupling_eV": 1.34, "valence_top_at": "Γ", "conduction_bottom_at": "Γ", "valence_spin_splitting_meV": 0, "valence_spin_splitting_coefficient_α_eV_Å": 0, "conduction_spin_splitting_meV": 0, "conduction_spin_splitting_coefficient_α_eV_Å": 0}, "ground_state": {"method": "r²SCAN", "program": "dft", "energy_above_hull_meV_per_atom": 0, "magnetic_order": "none"}, "notes_on_the_results": {"notes": ["Without the coupling, the valence edge at Γ has three levels within 464 meV. With it, the second pair of levels there lies 223 meV lower than the first, and the third 619 meV lower. The closest fit to one threefold level has a split-off energy of 360 meV. That doesn't count as a value, since levels so far apart may be unrelated, and fit by chance.", "Without the coupling, the conduction edge isn't a threefold level that lies clear of the other bands, so it gets no split-off energy."]}, "run_times": {"this_property": ["r²SCAN+SOC single point with band energies (9 atoms, 48 k-points, with a search for the band edges over many further k-points): 35 s on 16 vCPUs (Intel Xeon)."]}}